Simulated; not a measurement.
{"formula": "LiEuSiO4", "space_group": "P2_1/c", "property": "refractive index and optical absorption", "method": {"name": "r²SCAN by independent particles, moved to HSE06's gap, without excitons, local fields, phonons or spin–orbit coupling", "program": "dft", "known_error": "We have no test on magnets, and in our tests on 54 other crystals with direct gaps over 1.2 eV, it missed the refractive index measured below the gap by 3% on average."}, "notes": ["Spin–orbit coupling, which is left out, splits a partly filled f shell, and may change the gap and this spectrum markedly.", "The onsets share the error of HSE06's gap. We have no test on trivalent europium, whose empty 4f level may set the gap, and in our tests on three chalcogenides of divalent europium, whose gaps start from 4f levels, HSE06 was 1 to 1.5 eV narrower than the measured gap.", "Coordinates of k are in the reciprocal axes of the conventional cell.", "The remaining notes are on the crystal's structure and ground state.", "r²SCAN puts Eu's filled 4f levels too high, which narrows the gap of a compound of divalent Eu or closes it, and its volume can be 5% too small. It also binds trivalent Eu too weakly, by about 0.6 eV for each Eu atom beyond its usual error, in our test against measurement.", "Beside the open 4f shell of trivalent Ce, Eu or Yb, the gap in r²SCAN usually opens at the 4f levels, and was 4 to 8 times too narrow in our tests on five oxides.", "r²SCAN can choose the wrong magnetic order, or give one to a crystal that really has none."], "caution": "Some of these results are doubtful; see the notes after them.", "values": {"refractive_index_at_long_wavelengths": 1.72, "electronic_permittivity": 2.96, "refractive_index_at_589_nm": 1.75, "refractive_index_at_589_nm_by_polarisation": {"along b": 1.71, "at 25° from c": 1.76, "at 48° from a": 1.78}, "birefringence_at_long_wavelengths": 0.055, "birefringence_at_589_nm": 0.066, "abbe_number": 28, "onset_of_direct_absorption_at_1_per_μm_eV": 3.64, "onset_above_band_gap_eV": 0.08, "onset_of_direct_absorption_at_10_per_μm_eV": 3.71, "direct_absorption_at_589_nm_per_μm": 0, "efficiency_of_an_ideal_solar_cell_0.5_μm_thick_by_direct_absorption_percent": 0.7}, "structure": {"cell": {"a": 5.488, "b": 6.252, "c": 10.972, "beta": 112.92}, "sites": [["Li", "4e", 0.0729, 0.1341, 0.4289], ["Eu", "4e", 0.449, 0.6211, 0.6501], ["Si", "4e", 0.0899, 0.6521, 0.3577], ["O", "4e", 0.1759, 0.6624, 0.9709], ["O", "4e", 0.2195, 0.0673, 0.9429], ["O", "4e", 0.2313, 0.6609, 0.251], ["O", "4e", 0.229, 0.1399, 0.2218]], "relaxed_in": "r²SCAN", "starting_structure": "a guess, made by putting other elements into another crystal's structure, and relaxing or resizing it with learned potentials"}, "ground_state": {"method": "r²SCAN", "program": "dft", "energy_above_hull_meV_per_atom": 5, "magnetic_order": "ferromagnetic", "kind_of_order_is_decided_in_this_method": false}, "notes_on_the_results": {"notes": ["Every transition is moved up by 2.93 eV, which makes the least direct gap 3.64 eV, as in HSE06. The band gap in HSE06 is 3.55 eV, and without phonons nothing is absorbed between the two.", "The transition across r²SCAN's least direct gap, at a point near k = (0.47, 0.37, −0.21), is forbidden or nearly so: its Kane energy 2|p|²/m is under 0.01 eV. No transition at that point up to 3.0 eV higher has a mean Kane energy of 1 eV. But absorption is strong just above that gap, so the transition across the least direct gap doesn't describe the edge.", "The polarisations' onsets lie close together: their spread, from where one reaches 1 per μm to where all do, is 0.01 eV.", "Up to 11 eV, the mean ε₂, smoothed by 0.1 eV, has peaks of 0.97 at 3.9 eV and 0.98 at 4.9 eV.", "The shift exceeds the gap that it corrects, so the strength of the absorption near the edge is uncertain. Where that absorption is strong, the index is uncertain too, even at long wavelengths. In a magnet one shift for all transitions is crude, and those within an ion's own shell, which colour many such crystals, are missing. r²SCAN misplaces the f levels of Eu, so the transitions from or to them are unreliable.", "The remaining notes are on the crystal's structure and ground state.", "Learned potentials relaxed some other structures of this formula and put them higher, and DFT didn't calculate them, so one may still be lower.", "Its Eu has a moment of about 6 μB, which marks it as trivalent, or nearly so. The real trivalent ion has no moment in its ground state, since its orbital moment, which is left out here, cancels its spin. r²SCAN also puts its one empty majority-spin 4f level at or just above the Fermi level, which closes any real gap or makes it far too narrow.", "The magnetic order is undecided, since the lowest states are too close to rank with confidence.", "The gap depends on the order: in r²SCAN and on the same k-points, another state, with opposed spins and no net moment, has a gap that is 0.05 eV wider."]}, "run_times": {"this_property": ["HSE06 single point with band energies (28 atoms, 24 k-points, bands at 9 k-points, spin-polarised): 2.9 min on 16 vCPUs (Intel Xeon).", "r²SCAN single point with independent-particle optics (28 atoms, 126 k-points, 234 bands, k·p interpolation between the k-points, spin-polarised): 3.3 min on 16 vCPUs (Intel Xeon).", "r²SCAN single point with independent-particle optics (28 atoms, 126 k-points, 1 k-point for the optics, 84 empty bands, spin-polarised): 2.0 min on 16 vCPUs (Intel Xeon).", "Together these used 2.2 vCPU-hours."]}}